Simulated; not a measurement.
{"formula": "SrPdCuP2", "space_group": "I-4m2", "property": "plasma frequency and Fermi velocity", "method": {"name": "r²SCAN", "program": "The DFT code and BoltzTraP2 26.3.1", "known_error": "In our tests on 28 metals, its plasma frequencies missed the measured ones by 13% in the median and were mostly too high, most of all in the magnets Fe and FeSn, at 1.7 and 2.6 times the measured."}, "notes": ["BoltzTraP2 interpolated the bands from 264 irreducible k-points. The sums over the Fermi surface are at 300 K, without spin–orbit coupling. The plasma frequency is Drude's, unscreened. All electrons are taken to have one mean free path λ, which isn't calculated. Correlations that make electrons heavier are left out."], "values": {"plasma_frequency_eV": 4.36, "rms_fermi_velocity_1e5_m_per_s": 7.4, "resistivity_times_mean_free_path_1e-16_ohm_m2": 19.2, "lowest_plasma_frequency_eV": 4.29, "highest_plasma_frequency_eV": 4.49, "resistivity_times_mean_free_path_along_best_axis_1e-16_ohm_m2": 17.9, "resistivity_times_mean_free_path_along_worst_axis_1e-16_ohm_m2": 19.9}, "structure": {"cell": {"a": 4.167, "c": 9.861}, "sites": [["Sr", "2a", 0, 0, 0], ["Pd", "2c", 0, 0.5, 0.25], ["Cu", "2d", 0, 0.5, 0.75], ["P", "4e", 0, 0, 0.3839]], "relaxed_in": "r²SCAN", "starting_structure": "a calculated one from the Alexandria database"}, "ground_state": {"method": "r²SCAN", "program": "dft", "energy_above_hull_meV_per_atom": 6, "magnetic_order": "none"}, "notes_on_the_results": {"notes": ["The plasma frequency is 4.29 eV in the ab plane and 4.49 along c, with a root mean square of 4.36. On their own k-mesh, these sums have 0.23 states per eV and atom at the Fermi level.", "The resistivity times λ is 19.9 × 10⁻¹⁶ Ω m² in the ab plane and 17.9 along c, with a harmonic mean of 19.2."]}, "run_times": {"this_property": ["r²SCAN single point with band energies, 3 runs (5 atoms, 512 k-points): from 16 s (bands at 89 k-points) to 29 s (bands at 320 k-points) on 4 vCPUs (AMD EPYC), summing to 70 s.", "BoltzTraP2, band interpolation and Boltzmann transport, 2 runs (5 atoms, 3 bands): 5 s (264 irreducible k-points) and 6 s (89 irreducible k-points) on 4 vCPUs (AMD EPYC).", "Together these used 5.4 vCPU-minutes."]}}